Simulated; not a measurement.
{"formula": "Mg3Si2O5(OH)4", "space_group": "P6_3cm", "property": "one free layer's structure and bands, and the energy to peel it off the crystal", "method": {"name": "r²SCAN+rVV10", "program": "dft", "known_error": "In our tests its exfoliation energies lay within the wide scatter of measurements for three crystals and 35% under the one measurement for a fourth, the gaps of 11 monolayers were on average a fifth narrower than tunnelling spectra give on a substrate (which itself narrows them), and the ionisation energies of three dichalcogenides were within 0.15 eV of the usual values on a substrate, so that with the narrow gaps their affinities came out 0.4 to 0.6 eV too large, while wide-gap BN's ionisation energy was 1.5 eV too small."}, "notes": ["The layers touch through hydrogen atoms and may be held by hydrogen bonds, which hold none of the crystals in our tests.", "A layer's two faces differ, and the crystal's layers all point one way, so the free layer's energy includes that of the field across it, which the crystal lacks.", "The layer is polar, so its ionisation energies and affinities are for its lower face and then its upper one, by the heights in its structure.", "The layer's values leave out spin–orbit coupling.", "The shortest contact between the crystal's layers is H–O.", "The layer was relaxed with about 14 Å of vacuum between its images, keeping its symmetry, and wasn't tested for distortions or unstable vibrations. Its cell is converged to about 0.3% by its stress, with any steps made between relaxations in fixed cells.", "The space group and the ground state are the bulk crystal's, as are the sizes of the errors in the later notes, though their warnings about the method hold for the layer too.", "The remaining notes are on the crystal's structure and ground state.", "The gap in r²SCAN+rVV10 is typically 20 to 30% too narrow, by our tests."], "caution": "Some of these results are doubtful; see the notes after them.", "values": {"exfoliation_energy_meV_per_Å2": 36.7, "exfoliation_energy_meV_per_atom": 50, "exfoliation_energy_without_relaxing_the_layer_meV_per_Å2": 49.1, "layer_band_gap_eV": 4.11, "layer_gap_is_direct": true, "layer_valence_top_at": "Γ", "layer_conduction_bottom_at": "Γ", "layer_ionisation_energy_eV": [4.66, 8.43], "layer_electron_affinity_eV": [0.55, 4.32], "layer_step_in_vacuum_level_eV": 3.76, "layer_magnetic_order": "none", "layer_thickness_between_outermost_nuclei_Å": 5.25, "layer_strain_when_freed_percent": 0.3, "layer_spacing_in_the_crystal_Å": 7.22, "shortest_contact_between_layers_Å": 2.06}, "structure": {"free_layer": {"layer_group_in_its_standard_setting": "p31m", "cell": {"a": 5.317, "b": 5.317, "gamma": 120.0}, "columns": ["element", "x", "y", "height_Å"], "atoms": [["Mg", 0.0, 0.6666, -0.631], ["Mg", 0.3334, 0.3334, -0.631], ["Mg", 0.6666, 0.0, -0.631], ["H", 0.0, 0.3346, -2.626], ["H", 0.3346, 0.0, -2.626], ["H", 0.6654, 0.6654, -2.626], ["H", 0.0, 0.0, 1.383], ["Si", 0.3333, 0.6667, 2.084], ["Si", 0.6667, 0.3333, 2.084], ["O", 0.0, 0.3334, -1.671], ["O", 0.3334, 0.0, -1.671], ["O", 0.6666, 0.6666, -1.671], ["O", 0.0, 0.0, 0.422], ["O", 0.3333, 0.6667, 0.461], ["O", 0.6667, 0.3333, 0.461], ["O", 0.0, 0.5066, 2.626], ["O", 0.4934, 0.4934, 2.626], ["O", 0.5066, 0.0, 2.626]], "relaxed_in": "r²SCAN+rVV10"}, "bulk_crystal": {"cell": {"a": 5.302, "c": 14.436}, "sites": [["Mg", "6c", 0.3316, 0, 0], ["H", "2a", 0, 0, 0.1445], ["H", "6c", 0.3471, 0, 0.3665], ["Si", "4b", "1/3", "2/3", 0.1918], ["O", "2a", 0, 0, 0.0781], ["O", "4b", "1/3", "2/3", 0.0814], ["O", "6c", 0.3344, 0, 0.4329], ["O", "6c", 0.4889, 0, 0.2336]], "relaxed_in": "r²SCAN+rVV10", "starting_structure": "a measured one from the Crystallography Open Database"}}, "ground_state": {"method": "r²SCAN+rVV10", "program": "dft", "energy_above_hull_meV_per_atom": 0, "magnetic_order": "none"}, "notes_on_the_results": {"notes": ["Where the edges lie is less sure than the gap, since other valleys may come close.", "The layer's gap in HSE06 isn't given, since that is set up only for a layer with a gap of its own whose two faces' vacuum levels differ by under 0.5 eV.", "The free layer's field may be why its gap is narrower than the crystal's. Its two edges would then lie towards opposite faces, and light might be only weakly absorbed between them. Neither was calculated."]}, "run_times": {"this_property": ["r²SCAN+rVV10 single point, 4 runs: from 7 s (18 atoms, 25 k-points, cell with vacuum) to 18 s (36 atoms, 50 k-points) on 4 vCPUs (AMD EPYC), summing to 51 s.", "r²SCAN+rVV10 single point, 5 runs (36 atoms, 50 k-points): 10 to 14 s each on 16 vCPUs (AMD EPYC), summing to 59 s.", "r²SCAN+rVV10 relaxation in a fixed cell, 5 runs: from 8 s (18 atoms, 25 k-points, cell with vacuum, 6 steps) to 29 s (36 atoms, 50 k-points, 8 steps) on 16 vCPUs (AMD EPYC), summing to 74 s.", "r²SCAN+rVV10 single point with band energies (18 atoms, 25 k-points, bands at 38 k-points, cell with vacuum): 11 s on 16 vCPUs (AMD EPYC).", "r²SCAN+rVV10 single point with band energies (18 atoms, 25 k-points, bands at 6 k-points, cell with vacuum): 13 s on 4 vCPUs (AMD EPYC).", "Together these used 43 vCPU-minutes."]}}